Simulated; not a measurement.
{"formula": "Ac2MgIrO6", "space_group": "P2_1/c", "property": "Mössbauer parameters", "of": {"nucleus": "193Ir"}, "method": {"name": "r²SCAN", "program": "dft", "known_error": "These runs use the DFT code's usual PAW data, as the ground state did."}, "notes": ["The hyperfine field rests on the calculated magnetic order, leaves out its orbital and dipolar parts, which can be as large, and isn't given as a value. It has hardly been tested at this nucleus, and may be several times off.", "Spin–orbit coupling is left out, which can move the gradients at and beside Ir. In our tests it moved some heavy elements' by next to nothing, and Bi's in Bi₂Se₃ by over half.", "The gradients are those of the magnetic state, whose order, uneven filling of the orbitals or slight distortion can give a site a gradient or an asymmetry that the structure's symmetry forbids.", "The gradient at Ir depends on how its open d shell is filled, which spin–orbit coupling, left out here, can change. In our tests on four salts of Fe with nearly degenerate d orbitals, the splittings were mostly 1.6 to 3 times too large.", "The remaining notes are on the crystal's structure and ground state.", "Without a U, r²SCAN can turn an insulating oxide or halide with moments into a metal.", "The magnetic orders were compared without spin–orbit coupling, which is strong on Ir, and can change which is lowest.", "r²SCAN can give a metal moments that are too large, or that the real one lacks, and can choose the wrong order."], "structure": {"cell": {"a": 5.762, "b": 5.637, "c": 9.825, "beta": 126.1}, "sites": [["Mg", "2a", 0, 0, 0], ["Ac", "4e", 0.2534, 0.0095, 0.7501], ["Ir", "2d", 0.5, 0, 0.5], ["O", "4e", 0.1929, 0.0021, 0.2529], ["O", "4e", 0.2714, 0.7376, 0.0345], ["O", "4e", 0.2944, 0.2444, 0.0315]], "relaxed_in": "r²SCAN", "starting_structure": "a guess, made by putting other elements into another crystal's structure, and relaxing or resizing it with learned potentials"}, "values": {"sites": {"Ir": {"isomer_shift_mm_per_s": -0.99, "quadrupole_splitting_mm_per_s": -4.21, "Vzz_1e21_V_per_m2": -27.3, "asymmetry": 0.09, "Vzz_axis": "at 85° to its shortest bond (to O)", "contact_hyperfine_field_T": null}}}, "ground_state": {"method": "r²SCAN", "program": "dft", "energy_above_hull_meV_per_atom": 0, "magnetic_order": "ferromagnetic"}, "notes_on_the_results": {"notes": ["The parameters are for atoms at rest. Velocities are for the γ ray of 73 keV. The splitting has the sign of eQVzz, for the ground level's tabulated quadrupole moment Q of +751 mb (Stone, IAEA, INDC(NDS)-0833, 2021).", "At Ir the calculation gives a contact hyperfine field of −32.8 T, counted as positive along the crystal's net spin moment.", "By Löwdin's projections in the DFT code, Ir's d orbitals hold 7.02 electrons, and dxy + dx²−y² − (dxz + dyz)/2 − dz² is −0.47, with z along the axis of Vzz. These counts move charge from anions to cations, so they compare only between sites with like neighbours, and to about 0.03 electron. A positive imbalance makes Vzz more positive, but uneven p orbitals, which aren't counted, often outweigh it.", "The isomer shift is against Ir metal, from the density at the nucleus by a straight line that is fitted to the measured shifts of 7 sites. So few sites make the known error itself unsure, and five of them are complex ions, which we calculated in salts of our own choice.", "The remaining notes are on the crystal's structure and ground state.", "We don't give the band gap with spin–orbit coupling, which is in doubt."]}, "run_times": {"this_property": ["r²SCAN single point with electric field gradients (20 atoms, 756 k-points, spin-polarised): 4.5 min on 16 vCPUs (Intel Xeon).", "r²SCAN single point with electric field gradients on a coarser k-mesh as a check (20 atoms, 350 k-points, spin-polarised): 2.5 min on 16 vCPUs (Intel Xeon).", "r²SCAN single point (20 atoms, 400 k-points, spin-polarised): 2.5 min on 16 vCPUs (Intel Xeon).", "Together these used 2.5 vCPU-hours."]}}